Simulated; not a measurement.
{"step": "CHNH* → CH* + NH*", "face": "Mo(111)", "about": "Part of a network of reactions for the thermal atomic layer deposition of Mo on itself. The slab was cut from the crystal at rev-vdW-DF2's lattice (a = 3.149 Å), and is 9.7 Å thick, with its lowest 50% of atoms held. In rev-vdW-DF2 its surface energy is 8% above that of the lowest face that was tried, (110). In rev-vdW-DF2's tests of this slab with Cl, CO and an adatom, a finer k-mesh than the energies' moved an energy of adsorption by up to 0.03 eV (1.5%), a wider cell (where the site was the same) by 0.010 eV (0.6%), and more held layers by 0.06 eV (3.7%), where the percentages are of those energies' mean size.", "method": "Plane-wave PAW DFT in our DFT code. rev-vdW-DF2 made the structures and vibrations, from starts that learned potentials proposed, and r²SCAN+rVV10, optB88-vdW and RPBE are single points on those structures. optB88-vdW is close kin to rev-vdW-DF2, so their agreement shows little, and RPBE has no dispersion, so it binds large fragments too weakly. A star marks what is adsorbed. Each fragment is alone in its cell on a clean face, where a film that grows is crowded and rough. Energies are electronic, with no zero-point energy unless they say so. The slab is Mo84, with its lowest 42 atoms held, in a cell of 1.20 nm² by 25 Å, with a dipole correction. Its k-mesh is 2×2 shifted for structures and 3×3 shifted for energies, which are extrapolated from a Gaussian smearing of 0.2 eV. Each energy had a search for lower electronic states. rev-vdW-DF2's also tested for a magnet, and the other methods have spin only where it found one. Wavenumbers are with the slab held still, so by the reduced mass the stretch of a bond to one of its atoms is too low, by up to about half where that atom is much the lighter. Reactants and products are each at their lowest found, and apart, from runs that aren't among those timed here. Atoms count as bonded within 1.22 times the sum of their covalent radii plus 0.1 Å, and hollows of different stacking aren't told apart.", "search": "The learned potential PET-MAD began 18 scans and 40 guesses with the bonds half made, and refined the lowest, which it also tried at 24 other places. Another learned potential climbed from 32 copies of the lowest tops. DFT tried 2 of the lowest paths, and a lower one may exist. Moves between sites and conformers are taken to be faster than the step. One calculator jumped between all these structures, which is the likely cause of any warning on its trajectory's energy.", "known_errors": ["Against 15 barriers of small molecules on Ru, Rh, Ir and NiAl, derived from measurements (three are those of functionals that match molecular beams, one of them RPBE), the mean absolute error was 0.41 eV (46% of the mean size) in rev-vdW-DF2, 0.50 (55%) in r²SCAN+rVV10, 0.35 (39%) in optB88-vdW and 0.16 (18%) in RPBE. On average rev-vdW-DF2 put the 7 from the gas 0.56 eV (77%) too low, the 5 splittings on the surface 0.29 eV (31%) too low and the 3 recombinations 0.28 eV (22%) too high. In rev-vdW-DF2, 29 differences between them of over 0.2 eV (0.87 on average) were 58% off, and 86% had the right sign. So rev-vdW-DF2 missed our pass mark (0.2 eV and 25%, with differences under 50% off and 85% right in sign). RPBE met it. Trends between faces are barely tested. No measured case had a halogen, a precursor or a large ligand, or was on Mo or a silicide.", "A random 162 steps were searched again on PET-MAD alone, about three times as hard and from another seed. In rev-vdW-DF2 its top was over 0.1 eV lower (about 14% of a typical barrier) in 24, and that much higher in 11. Only 10 of the lower ones were converged saddles that lead to the products, and those were at most 0.5 eV lower.", "As a test of the program alone, VASP made r²SCAN+rVV10 single points on the same structures for 1099 steps of smaller fragments without spin. Its barriers differed from our DFT code's by a mean 0.004 eV (0.6% of their mean size), and by at most 0.03."], "outcome": "The top is a saddle that was converged on DFT's forces, with a negative curvature along its mode. DFT relaxations from its two sides gave the structures before and after it. Those could stop at 0.05 eV/Å, so either may be a shelf and no true minimum.", "top_above_the_reactants_eV": {"rev-vdW-DF2": 0.39, "r²SCAN+rVV10": 0.45, "optB88-vdW": 0.39, "RPBE": 0.4, "range": "0.06 eV, 15% of their mean size (0.06 eV without RPBE)"}, "reaction_energy_eV": {"rev-vdW-DF2": -0.89, "r²SCAN+rVV10": -0.9, "optB88-vdW": -0.88, "RPBE": -0.79, "range": "0.11 eV, 13% of their mean size (0.02 eV without RPBE)", "signs": "agree"}, "rates": {"about": "By transition-state theory, at kT/h over the highest in free energy of the top and the two sides, with no tunnelling, diffusion or count of equivalent paths. Where two fragments meet, a constant is per site, and is to be multiplied by both coverages. The adsorbate's atoms vibrate harmonically on a rigid slab, with imaginary modes and those under 50 cm⁻¹ raised to that, which understates the entropy of what is loosely bound.", "°C": [200, 300, 400], "forward": {"rev-vdW-DF2_zero_point_change_to_the_top_eV": -0.06, "rev-vdW-DF2_prefactor_over_the_top_at_300_°C_per_s": "5.4e+12", "log10_rate_constant_per_s": {"rev-vdW-DF2": [9.2, 9.9, 10.4], "r²SCAN+rVV10": [8.6, 9.4, 9.9], "optB88-vdW": [9.2, 9.8, 10.3], "RPBE": [9.1, 9.7, 10.2], "range": [0.6, 0.5, 0.5], "range_without_RPBE": [0.6, 0.5, 0.5]}}, "backward": {"rev-vdW-DF2_zero_point_change_to_the_top_eV": -0.01, "rev-vdW-DF2_prefactor_over_the_top_at_300_°C_per_s": "6.8e+12", "log10_rate_constant_per_s": {"rev-vdW-DF2": [-0.6, 1.7, 3.4], "r²SCAN+rVV10": [-1.4, 1.1, 2.8], "optB88-vdW": [-0.6, 1.7, 3.4], "RPBE": [0.2, 2.4, 4.0], "range": [1.6, 1.3, 1.2], "range_without_RPBE": [0.8, 0.6, 0.6]}}}, "in_rev-vdW-DF2": {"apart": {"CHNH*": "C to 4 Mo; H to 1 Mo; N to 3 Mo", "CH*": "C to 4 Mo", "NH*": "N to 4 Mo"}, "along_the_path": {"before": {"eV_against_the_top_on_the_structures_mesh": -0.39, "parting_C1–N3_Å": 1.46, "bonded": "C to 4 Mo; H to 1 Mo; N to 3 Mo"}, "top": {"eV_against_the_top_on_the_structures_mesh": 0.0, "parting_C1–N3_Å": 1.9, "bonded": "C to 4 Mo; N to 3 Mo"}, "after": {"eV_against_the_top_on_the_structures_mesh": -0.79, "parting_C1–N3_Å": 2.78, "bonded": "C to 4 Mo; N to 3 Mo"}}, "at_the_top": {"bonds_to_the_slab_Å": {"C1–Mo(s)": [2.18, 2.19, 2.27, 2.27], "N3–Mo(s)": [2.15, 2.24, 2.28]}, "own_bonds_Å": {"C1–H2": 1.14, "N3–H4": 1.03}, "bader_charge_e": -1.53, "bader_charges_e": {"C1": -0.74, "H2": -0.01, "N3": -1.11, "H4": 0.34}, "work_function_eV": {"clean": 4.27, "with_it": 4.02}, "d_band_centre_of_the_bonded_atoms_when_clean_eV": -0.16, "largest_move_of_a_slab_atom_Å": 0.2, "wavenumbers_cm-1": "483i 248 290 361 453 489 614 717 843 989 2586 3254", "structure_Å": "C1 0.00 0.00 0.50; H2 0.23 0.60 1.44; N3 1.18 -1.40 0.99; H4 1.15 -1.58 2.01; Mo(s) 0.73 -0.13 -1.55; Mo(s) -1.91 0.33 -0.68; Mo(s) -0.07 2.22 0.02; Mo(s) -0.81 -1.98 0.05; Mo(s) 1.62 -2.70 -0.67; Mo(s) 3.06 -0.63 0.05"}}, "run_times": ["a search for a fragment's poses with the learned potential PET-MAD (88 atoms): 113 s on 16 vCPUs (AMD EPYC).", "a search for a step's saddles with the learned potential PET-MAD (88 atoms): 643 s on 16 vCPUs (AMD EPYC).", "rev-vdW-DF2 search for a saddle and its ends in our DFT code, with the learned potential PET-MAD choosing the steps (88 atoms): 838 s on 16 vCPUs (Intel Xeon).", "rev-vdW-DF2 relaxation of a slab in our DFT code (84 atoms): 71 s on 16 vCPUs (Intel Xeon).", "rev-vdW-DF2 single point on a slab in our DFT code, with a search for lower electronic states, 3 runs (84 to 88 atoms): 55 to 929 s each on 16 vCPUs (AMD EPYC, Intel Xeon).", "r²SCAN+rVV10 single point on a slab in our DFT code, with a search for lower electronic states, 2 runs (84 to 88 atoms): 183 to 228 s each on 16 vCPUs (AMD EPYC).", "optB88-vdW single point on a slab in our DFT code, with a search for lower electronic states, 2 runs (84 to 88 atoms): 81 to 250 s each on 16 vCPUs (Intel Xeon).", "RPBE single point on a slab in our DFT code, with a search for lower electronic states, 2 runs (84 to 88 atoms): 66 to 168 s each on 16 vCPUs (AMD EPYC, Intel Xeon).", "searches for saddles and their ends with a learned potential, and not DFT (88 atoms): 12 s on one shared H100.", "rev-vdW-DF2 force constants of an adsorbate by finite differences in our DFT code (88 atoms): 540 s on 16 vCPUs (Intel Xeon)."]}